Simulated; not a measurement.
{"formula": "YSc2RhPd2Sn3", "space_group": "Amm2", "property": "orbital make-up of the electronic states", "method": {"name": "r²SCAN, with Löwdin's projections of the states", "program": "our DFT code", "known_error": "In our tests on 61 crystals, our DFT code and VASP agreed within 0.05 eV on a centre and 1 point on a share nine times in ten, but another choice of orbitals often changes a share by 10 to 60% of itself, and typically moves a centre by 0.1 eV, or by 0.3 for an early metal's d and 0.7 for a metal's p."}, "notes": ["Our DFT code projects the states on free atoms' orbitals, made orthogonal by Löwdin's method, and our own script averages over energy, so counts and shares are approximate.", "A shell's centre is the mean energy of the middle 80% of its filled states, over all its element's atoms, and its marks are the means around their 10% and 90% points. Its count includes its share of the bonds, so a formally empty shell has one too.", "Energies are from the Fermi level, and states are counted down to −12 eV, or −17 for Y 4d, Sc 3d, Sn 5s and Sn 5p. A shell may have gaps between its marks, so its centre is a mean and needn't be a level. Weight in a distant band can pull a mark far out, and the centre too.", "Densities of states are of both spins, and are converged to about 5%, except beside narrow peaks and in dips. Those at the Fermi level are averaged over about 0.1 eV, so beside a steep edge they take in its tail.", "The rest of the states lies in shells that aren't named, such as most elements' outer s, or in no orbital, as between the atoms. Most metals' empty p shells aren't projected on, so their neighbours' counts and shares take in part of that weight.", "The d shells of Y and Sc are wide enough to take in part of the neighbours' states, so their weight in the filled states and at the Fermi level can be too high.", "These states are calculated without spin–orbit coupling, which would split Sn 5p."], "values": {"filled_shells": {"Y 4d": {"electrons_per_atom": 2.1, "centre_eV": -2.61, "lower_mark_eV": -6.6, "upper_mark_eV": -0.4}, "Sc 3d": {"electrons_per_atom": 1.8, "centre_eV": -2.1, "lower_mark_eV": -5.4, "upper_mark_eV": -0.3}, "Rh 4d": {"electrons_per_atom": 8.4, "centre_eV": -2.73, "lower_mark_eV": -4.5, "upper_mark_eV": -1.2}, "Pd 4d": {"electrons_per_atom": 9.3, "centre_eV": -3.56, "lower_mark_eV": -4.4, "upper_mark_eV": -2.4}, "Sn 5s": {"electrons_per_atom": 1.4, "centre_eV": -7.97, "lower_mark_eV": -9.5, "upper_mark_eV": -3.7}, "Sn 5p": {"electrons_per_atom": 3.0, "centre_eV": -3.01, "lower_mark_eV": -5.5, "upper_mark_eV": -0.7}}, "states_at_the_fermi_level_per_eV_per_atom": 0.35, "mean_states_per_eV_per_atom_in_ranges_from_the_fermi_level": {"−1.5 to 0 eV": 0.55, "−0.3 to 0 eV": 0.42, "0 to 0.3 eV": 0.28, "0 to 1.5 eV": 0.6}, "shares_at_the_fermi_level_percent": {"Sc 3d": 35, "Sn 5p": 18, "Y 4d": 15, "Pd 4d": 6, "Rh 4d": 6, "Sn 5s": 1, "the rest": 18}, "states_at_the_fermi_level_per_eV_per_atom_of_its_element": {"Y 4d": 0.48, "Sc 3d": 0.55, "Rh 4d": 0.18, "Pd 4d": 0.097, "Sn 5s": 0.011, "Sn 5p": 0.19}}, "structure": {"cell": {"a": 3.613, "b": 13.129, "c": 7.556}, "sites": [["Y", "2a", 0, 0, 0], ["Sc", "4d", 0, 0.1962, 0.4074], ["Rh", "2a", 0, 0, 0.6005], ["Pd", "4e", 0.5, 0.1699, 0.1057], ["Sn", "2b", 0.5, 0, 0.3393], ["Sn", "4e", 0.5, 0.1365, 0.735]], "relaxed_in": "r²SCAN", "starting_structure": "a calculated one from the Open Quantum Materials Database"}, "ground_state": {"method": "r²SCAN", "program": "our DFT code", "energy_above_hull_meV_per_atom": 14, "magnetic_order": "none"}, "notes_on_the_results": {"notes": ["Within 1.5 eV of the Fermi level the density of states, per eV and atom and averaged over about 0.1 eV, is highest (1.22) at +1.35 eV. Within 1.5 eV of the Fermi level it is lowest (0.27) at +0.25 eV."]}, "run_times": {"this_property": ["Our DFT code, r²SCAN single point with density of states (9 atoms, 360 k-points, 1,800-point k-mesh for the density of states): 46 s on 16 vCPUs (AMD EPYC)."]}}